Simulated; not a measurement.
{"stack_from_the_bottom_up": "Al3Sc(111) | about 12 C atoms per nm² | Al3Sc(111)", "subject": "The electrical resistance and the adhesion of a join that holds foreign atoms, such as an etch, a precursor or the air leaves, as at the floor of a via in a chip's wiring.", "series": ["Conductors on both sides of about 12 C atoms per nm² (what changes is the conductor)", "C between two crystals of Al3Sc(111) (what changes is its amount)", "About 12 foreign atoms per nm² between two crystals of Al3Sc(111) (what changes is their element)"], "method": {"structure": "Plane-wave PAW r²SCAN in our DFT code, at 0 K, with a smooth cutoff centred on 450 eV and no spin–orbit coupling. The slab has 130 atoms and 87 Å², with vacuum beyond it and a dipole correction. Its crystals share one plane lattice, at which each bulk was relaxed along the normal. Each lead's outer planes keep that bulk's spacing, and the upper ones move as one block. The rest was relaxed with 12 k-points in the plane and 0.2 eV of Gaussian smearing, without spin.", "search": "The learned potentials PET-MAD-XS and PET-MAD proposed forms, in 1,755 relaxations and short anneals. Those varied each crystal's translation and twin, the foreign atoms' places, those of a compound's unlike atoms, and the number of each lead's atoms at its face (by whole formula units), which come from or go to its bulk. 2 of 4 independent searches ended within 0.01 J/m² of PET-MAD's lowest. r²SCAN relaxed 12 forms, and the lowest that kept both leads' crystals whole is given. The faces, their orientation and the repeat were chosen, and the foreign atoms were kept at the join and from forming a gas's molecules, so their loss wasn't tried.", "resistance": "Landauer transmission at zero bias between two semi-infinite perfect crystals, from plane-wave PAW DFT in our DFT code, in r²SCAN, PBEsol and LAK (the meta-GGA of Lebeda, Aschebrock and Kümmel), all on one structure. The junction's potential comes from a slab of 226 atoms, with about 15 Å or more of each crystal, k-points that span 38 Å or more, a Gaussian smearing of 0.1 eV and no search for lower electronic states. Each crystal's potential comes from a bulk run of its own. The plane waves fade out smoothly around 390 eV in r²SCAN, 390 eV in PBEsol and 570 eV in LAK. The conductance per area, G, is averaged over the electrons' energies at 300 K, with the atoms at rest, and is summed over 74 inequivalent k-points in r²SCAN, on a fixed mesh of 12×12. With G₁ and G₂ the perfect crystals' ballistic conductances, the specific resistance is 1/G − (1/G₁ + 1/G₂)/2, a formula that takes the arriving electrons' directions to be randomised. 1 fΩ m² is 10⁻¹⁵ Ω m².", "adhesion": "The work of separation is the least that was found for a cut at the join, with the foreign atoms free to take any place on either face, so a fast crack may need more. The leads' atoms only relax after each such move, though that can rebuild a face. None comes from or goes to the bulk on parting, so the faces keep any vacancies of the join. The potentials relaxed 821 partings, and r²SCAN their best 6. Those came from two independent searches, whose works differed by 0.06 J/m² (2.5%). They tried other places for the foreign atoms only in cuts that ran among them or within about a plane of the nearest, though then from any depth, and only relaxed the other cuts. Each half keeps the stack's plane lattice, and was shaken and relaxed by r²SCAN, with no other search for reconstructions. The energies are single points with 22 k-points and 0.15 eV of smearing, extrapolated to none, each with a search for lower electronic states, which tries other magnetic orders in r²SCAN only. PBEsol and RPBE use r²SCAN's structures, scaled evenly to their own mean volume of the two leads."}, "checks_and_errors": {"resistance": "This method missed its lab check. On sharp joins of 27 pairs of elemental metals, the main method differed from the resistances measured in cold, mostly sputtered multilayers by a factor of 1.8 on average, with 16 too high, and several off by over threefold. A magnet counted by a quarter of the sum of its two spins' resistances. Without the 4 pairs that mix most in those samples the mean factor was 1.6. Where two pairs' measurements differ by over 75%, it ordered them rightly 83% of the time. Through a layer of h-BN it was many orders of magnitude under the one measurement, whose transferred sheet may not have been in clean contact. We found no usable measurement for a conducting liner, a residue or a compound's join. As a second code, SIESTA with TBtrans repeated 88 of our smaller junctions in PBEsol, on the same structures and by the same formula. Of those, 53 had a liner or residue, and 81 were drawn at random. It gave no result on 2 more. It hadn't finished 2 more. Our DFT code's whole resistance differed from SIESTA's by a median 1.9%, and by at most 17%.", "adhesion": "Works of adhesion missed our lab check, on 12 similar pairs, nearly all with Cu. Clean cells at 0 K differed from the measurements, most of which were made hot, by 99% of their size on average (10 too high).", "our_tests_of_these_stacks": "In 12 stacks, longer leads with refined k-points moved the resistance by under 4%, but by 9% through graphene. In eight, denser k-points moved the work by under 1%. The structure is far less sure. Nearly tied forms have differed twofold in resistance. In ten such joins a repeat of 1.6 to 2 times the area, with nearly the same amount, changed the resistance by a median 11% and by up to 33%. It changed the work by a median 11% and by up to 43%, except that the weakest join's doubled. Those changes include any misses of the searches. In 12 drawn at random, a search of twice the effort from another seed ended over 0.01 J/m² lower twice and higher twice, by up to 0.09 J/m² (about 4% of a typical work). ", "limits": "A join with foreign atoms is in the lowest form that was found with the conductors' faces free to rearrange, and not as a process would leave it. Leads of one conductor are aligned or twinned, so their clean join has no ordinary grain boundary and little or no resistance, whereas two conductors' has its own. The repeat is too small for wide islands. Semilocal functionals can make an oxide or a halide conduct too well."}, "layers_in_r²SCAN": {"lower Al3Sc": {"crystal": "L12", "surface_cells": 3, "principal_strains_in_the_plane_percent": [0.0, 0.0], "strain_along_the_normal_percent": 0.0}, "C": {"atoms": {"C": 10}, "atoms_per_nm2": 11.5, "range_of_their_heights_A": 5.13}, "upper Al3Sc": {"crystal": "L12", "surface_cells": 3, "principal_strains_in_the_plane_percent": [0.0, 0.0], "strain_along_the_normal_percent": 0.0, "least_angle_between_its_closest_rows_and_those_of_the_crystal_below_deg": 0, "orientation": "the lower lead's"}, "the_conductor's_atoms_at_the_join_beyond_two_perfect_faces": 0}, "resistance": {"by_method": {"r²SCAN": {"specific_resistance_fOhm_m2": 2.96, "conductance_per_fOhm_m2": 0.2079, "perfect_crystal's_ballistic_conductance_per_fOhm_m2": 0.54, "percent_of_channels_reflected": 61.5, "change_in_the_resistance_on_every_other_k_point_percent": 3.0}, "PBEsol": {"specific_resistance_fOhm_m2": 2.84, "conductance_per_fOhm_m2": 0.2132, "perfect_crystal's_ballistic_conductance_per_fOhm_m2": 0.541, "percent_of_channels_reflected": 60.6, "change_in_the_resistance_on_every_other_k_point_percent": 2.1}, "LAK": {"specific_resistance_fOhm_m2": 3.01, "conductance_per_fOhm_m2": 0.2057, "perfect_crystal's_ballistic_conductance_per_fOhm_m2": 0.54, "percent_of_channels_reflected": 61.9, "change_in_the_resistance_on_every_other_k_point_percent": 2.1}}, "range_across_methods_as_percent_of_their_mean": 5.7, "what_it_adds_to_a_via_of_10_by_10_nm_in_r²SCAN_ohm": 29.6}, "adhesion": {"the weakest cut": {"work_of_separation_J_m2": {"r²SCAN": 2.33, "PBEsol": 2.46, "RPBE": 1.95}, "C_atoms_on_each_half": {"lower": 9, "upper": 1}, "outer_layers_of_each_relaxed_half_ending_at_its_face": {"lower": "9 Al + 3 Sc (over 0.9 Å) / 5 C / 9 Al + 3 Sc (over 1.0 Å)", "upper": "9 Al + 3 Sc / 9 Al + 3 Sc + 1 C"}, "work_functions_of_the_parted_faces_in_r²SCAN_eV": {"lower half": 4.21, "upper half": 4.2}}}, "other_low_forms": [{"upper_lead's_orientation": "turned by 180° about the normal from the given form's", "r²SCAN_energy_over_the_given_form_J_m2": 0.007, "r²SCAN_specific_resistance_fOhm_m2": 3.16}, {"upper_lead's_orientation": "turned by 180° about the normal from the given form's", "r²SCAN_energy_over_the_given_form_J_m2": 0.012, "r²SCAN_specific_resistance_fOhm_m2": 2.22}], "with_copper_for_comparison": {"Cu(111) | about 12 C atoms per nm² | Cu(111)": {"specific_resistance_fOhm_m2": {"r²SCAN": 0.828, "PBEsol": 0.806, "LAK": 0.855}, "work_of_separation_J_m2": {"r²SCAN": 2.26, "PBEsol": 2.6, "RPBE": 1.45}, "notes": ["On parting, 10 Cu of the leads moved by over 1 Å (up to 2.8), and the work includes whatever that rebuilding gains."]}}, "bonds_and_charges_in_r²SCAN": {"C": {"its_atoms": {"C": {"atoms": 10}}, "their_neighbours": {"C-C": {"shortest_A": 2.89}, "C-Al": {"shortest_A": 1.94, "within_2.36_A": {"for_each_atom": 4.1, "mean_A": 2.03}}, "C-Sc": {"shortest_A": 2.2, "within_2.65_A": {"for_each_atom": 1.7, "mean_A": 2.28}}}, "the_leads'_atoms_within_its_range_of_heights": {"Al": {"atoms": 18}, "Sc": {"atoms": 6}}, "the_leads'_atoms_that_it_touches_beyond_that_range": {"Al": {"atoms": 6}, "Sc": {"atoms": 4}}}, "the leads' deeper relaxed planes": {"lower Al3Sc": {"Al": {"atoms": 14}, "Sc": {"atoms": 3}}, "upper Al3Sc": {"Sc": {"atoms": 5}, "Al": {"atoms": 16}}}}, "notes": ["From the bottom up, the repeat's layers of atoms around the C are 9 Al + 3 Sc / 9 Al + 3 Sc / 3 C / 9 Al + 3 Sc + 1 C (over 0.8 Å) / 5 C + 1 Al (over 0.7 Å) / 8 Al + 3 Sc / 1 C / 9 Al + 3 Sc / 9 Al + 3 Sc, with 2.4, 1.3, 1.3, 1.4, 1.2, 1.2, 1.2 and 2.4 Å between their mean heights. The plane there that the fewest bonds between the leads' atoms cross has 67% as many as in the lower crystal, counting a bond as fading from 2.98 to 3.32 Å."], "structure": {"about": "The relaxed slab. Its first 24 atoms and its next 24 are perfect crystal, which the lower and the upper lead continue.", "cell_A": [[10.0101, 0.0, 0.0], [-5.005, 8.669, 0.0], [0.0, 0.0, 35.0]], "atoms_A": [["Al", -1.668, 5.779, 8.859], ["Al", 3.337, 2.89, 8.859], ["Al", 8.342, 0.0, 8.859], ["Al", 0.834, 1.445, 8.859], ["Al", 0.834, 7.224, 8.859], ["Al", 5.839, 4.334, 8.859], ["Al", 0.834, 4.334, 8.859], ["Al", 5.839, 1.445, 8.859], ["Al", -4.171, 7.224, 8.859], ["Sc", -1.668, 2.89, 8.859], ["Sc", 3.337, 0.0, 8.859], ["Sc", 3.337, 5.779, 8.859], ["Al", 1.668, 0.0, 6.5], ["Al", 1.668, 5.779, 6.5], ["Al", 6.673, 2.89, 6.5], ["Al", -0.834, 4.334, 6.5], ["Al", 4.171, 1.445, 6.5], ["Al", 4.171, 7.224, 6.5], ["Al", -0.834, 7.224, 6.5], ["Al", 4.171, 4.334, 6.5], ["Al", -0.834, 1.445, 6.5], ["Sc", -3.337, 5.779, 6.5], ["Sc", 1.668, 2.89, 6.5], ["Sc", 6.673, 0.0, 6.5], ["Sc", 0.103, 5.583, 25.973], ["Sc", 5.108, 2.693, 25.973], ["Sc", 5.108, 8.473, 25.973], ["Al", 2.605, 7.028, 25.973], ["Al", 7.611, 4.138, 25.973], ["Al", 2.605, 1.249, 25.973], ["Al", 2.605, 4.138, 25.973], ["Al", 7.611, 1.249, 25.973], ["Al", -2.4, 7.028, 25.973], ["Al", 0.103, 8.473, 25.973], ["Al", 5.108, 5.583, 25.973], ["Al", 0.103, 2.693, 25.973], ["Sc", 1.771, 2.693, 28.332], ["Sc", 1.771, 8.473, 28.332], ["Sc", 6.776, 5.583, 28.332], ["Al", 4.274, 4.138, 28.332], ["Al", 9.279, 1.249, 28.332], ["Al", -0.731, 7.028, 28.332], ["Al", 4.274, 1.249, 28.332], ["Al", 4.274, 7.028, 28.332], ["Al", -0.731, 4.138, 28.332], ["Al", 1.771, 5.583, 28.332], ["Al", 6.776, 2.693, 28.332], ["Al", -3.234, 8.473, 28.332], ["Al", -1.451, 6.082, 15.918], ["Al", 4.239, 3.164, 16.026], ["Al", 8.724, 0.365, 15.927], ["Al", 1.017, 1.645, 16.603], ["Al", 0.904, 7.308, 16.179], ["Al", 6.064, 5.131, 16.651], ["Al", 0.917, 4.594, 16.019], ["Al", 6.107, 1.324, 16.293], ["Al", -4.038, 7.72, 15.87], ["Sc", -1.725, 3.276, 16.409], ["Sc", 3.591, 0.318, 16.06], ["Sc", 3.544, 6.048, 16.08], ["Al", 1.749, 0.012, 13.468], ["Al", 1.727, 5.81, 13.639], ["Al", 6.582, 2.952, 13.764], ["Al", -0.757, 4.443, 13.718], ["Al", 4.193, 1.438, 13.487], ["Al", 4.177, 7.276, 13.516], ["Al", -0.81, 7.317, 13.575], ["Al", 4.172, 4.456, 13.503], ["Al", -0.85, 1.583, 13.637], ["Sc", -3.35, 5.809, 13.732], ["Sc", 1.735, 2.803, 13.996], ["Sc", 6.701, 0.034, 13.653], ["Al", 0.013, 2.904, 11.311], ["Al", 5.007, -0.002, 11.212], ["Al", 5.025, 5.768, 11.243], ["Al", -2.502, 7.206, 11.217], ["Al", 2.479, 4.308, 11.254], ["Al", 7.512, 1.452, 11.204], ["Al", 2.483, 1.462, 11.254], ["Al", 2.506, 7.198, 11.241], ["Al", -2.461, 4.299, 11.335], ["Sc", 9.982, -0.003, 11.171], ["Sc", 0.009, 5.803, 11.257], ["Sc", 5.028, 2.876, 11.207], ["Sc", -0.076, 5.652, 18.614], ["Sc", 5.109, 2.756, 18.851], ["Sc", 4.987, 8.545, 18.686], ["Al", 2.47, 7.098, 18.732], ["Al", 7.611, 4.085, 19.126], ["Al", 2.698, 1.237, 18.823], ["Al", 2.519, 4.035, 18.04], ["Al", 7.585, 1.387, 18.692], ["Al", -2.57, 7.098, 18.601], ["Al", 0.049, 8.537, 18.766], ["Al", 4.771, 5.608, 19.168], ["Al", -0.003, 2.813, 18.915], ["Sc", 1.798, 2.7, 21.1], ["Sc", 1.791, 8.511, 21.131], ["Sc", 6.759, 5.548, 21.388], ["Al", 4.26, 4.089, 21.32], ["Al", -0.744, 1.314, 21.226], ["Al", -0.716, 7.062, 21.151], ["Al", 4.291, 1.222, 21.199], ["Al", 4.297, 7.118, 21.278], ["Al", -0.69, 4.208, 21.233], ["Al", 1.845, 5.594, 21.088], ["Al", 6.768, 2.674, 21.292], ["Al", -3.211, 8.457, 21.154], ["Sc", -1.571, 8.452, 23.557], ["Sc", 3.445, 5.591, 23.58], ["Sc", -1.562, 2.718, 23.586], ["Al", 5.938, 1.233, 23.599], ["Al", 5.93, 7.049, 23.651], ["Al", 0.951, 4.142, 23.582], ["Al", 0.948, 7.016, 23.546], ["Al", 5.915, 4.092, 23.651], ["Al", 0.914, 1.231, 23.549], ["Al", 3.412, 2.665, 23.597], ["Al", 3.439, 8.501, 23.603], ["Al", -1.521, 5.588, 23.636], ["C", -2.248, 5.366, 17.615], ["C", 7.573, 1.678, 14.937], ["C", 5.57, 4.238, 14.953], ["C", 4.463, 4.483, 17.614], ["C", 1.74, 5.873, 17.357], ["C", -0.773, 1.607, 17.495], ["C", 2.249, 3.093, 16.221], ["C", 0.605, 0.887, 14.849], ["C", 5.934, 7.017, 19.978], ["C", 1.88, -0.006, 17.453]]}, "run_times": ["r²SCAN relaxation of a bulk crystal, in our DFT code (4 atoms): 8 s on 16 vCPUs (AMD EPYC).", "r²SCAN relaxation of the bulk crystals on their common plane lattice, in our DFT code (4 atoms): 22 s on 16 vCPUs (AMD EPYC).", "search for the stack's forms with the learned potentials PET-MAD-XS and PET-MAD, 4 runs (130 atoms): 1,794 to 5,421 s each on 16 vCPUs (AMD EPYC).", "r²SCAN relaxation of the stack, in our DFT code, 12 runs (130 atoms): 136 to 1,297 s each on 16 vCPUs (AMD EPYC, Intel Xeon).", "r²SCAN single point, in our DFT code, 3 runs (130 atoms): 33 to 45 s each on one H100.", "search for the weakest cut with the learned potentials PET-MAD-XS and PET-MAD, 2 runs (130 atoms): 345 to 512 s each on 16 vCPUs (AMD EPYC).", "r²SCAN relaxation of one of the parted halves, in our DFT code, 12 runs (36 to 94 atoms): 32 to 137 s each on 16 vCPUs (AMD EPYC, Intel Xeon).", "r²SCAN single point, in our DFT code, 2 runs (49 to 81 atoms): 564 to 808 s each on 16 vCPUs (Intel Xeon).", "PBEsol relaxation of a bulk crystal, in our DFT code (4 atoms): 8 s on 16 vCPUs (AMD EPYC).", "PBEsol single point, in our DFT code, 2 runs (49 to 81 atoms): 227 to 321 s each on 16 vCPUs (Intel Xeon).", "RPBE relaxation of a bulk crystal, in our DFT code (4 atoms): 12 s on 16 vCPUs (AMD EPYC).", "RPBE single point, in our DFT code, 2 runs (49 to 81 atoms): 110 to 392 s each on 16 vCPUs (AMD EPYC, Intel Xeon).", "PBEsol single point, in our DFT code (130 atoms): 22 s on one H100.", "RPBE single point, in our DFT code (130 atoms): 20 s on one H100.", "r²SCAN transmission in our DFT code, 3 runs (226 atoms): 62 to 65 s each on one H100.", "PBEsol transmission in our DFT code (226 atoms): 74 s on one H100.", "LAK transmission in our DFT code (226 atoms): 107 s on one H100."]}